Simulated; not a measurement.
{"material": "Ni₂Ga₃ on 6H-SiC(000-1)", "family": "contacts to silicon carbide", "design": {"semiconductor": "6H-SiC", "face": "(000-1)", "contact": "Ni2Ga3"}, "name": "Ni₂Ga₃ on 6H-SiC(000-1)", "semiconductor": "6H-SiC", "semiconductor_face": "(000-1)", "contact": "Ni2Ga3", "contact_structure": "relaxed from COD 7221118", "contact_space_group": "P-3m1", "spin": "none, so any magnetic order is left out", "terminating_element": null, "segregated_element": null, "method": "Periodic cells of alternating semiconductor and contact, each with two interfaces and its own orientation of the contact, which takes the strain. The learned potential PET-MAD chose each cell's endings and arrangement. Our DFT code then relaxed all but the semiconductor's middle in r²SCAN (PAW, 480 eV). A barrier joins r²SCAN's Fermi level to the bulk's HSE06 band edges through the electrostatic potential in that middle, with spin–orbit coupling in the valence edge. It is the named face's, and the interface energy is the mean of that face's and the opposite one's. The interface energy is against the bulk semiconductor and the strained contact, whose strain energy is the learned potential's, at the chemical potentials given, which are in the middle of any range that is left free, and against the pure element for any added atoms. That with no reservoir has each cell at the potentials that favour it least, of those that the two crystals allow. A relaxation has settled once its forces are under 0.12 eV/Å and the next step promises under 0.03 eV, or once they are under 0.35 eV/Å and two steps have gained under 0.03 eV.", "check_against_measurements": {"summary": "This method failed its comparison with measurements on such contacts. Against 8 published barriers of cleanly laid or reacted contacts on bare 6H-SiC, it was 0.39 eV off (root mean square), and 0.18 eV too high on average. Seven more, on oxygen-covered 3C-SiC, were 0.71 eV too low. Over all 15, the difference between two contacts was 0.51 eV off, which is worse than the 0.41 eV of predicting none, and had the right sign in only 12 of 23 pairs that differ by 0.2 eV or more. Most compounds, and interface energies, are unchecked. The calculated gaps are 0.11 to 0.14 eV under the measured ones in Hara's thesis (Kyoto University). So these values are this method's, and aren't known to be a real contact's.", "properties": {}}, "notes": ["with one cell, the barrier is that of the arrangement found, and another search could give a different one", "on this polar face the barrier is rough, as the potential's slope in the semiconductor's middle is followed in a straight line to the face", "every interface is clean and at 0 K; the search lets the outer 3 to 4 Å of each crystal mix, which for a reactive metal can take up most or all of the contact, as that may be only 11 Å thick", "the search is short and can miss the lowest arrangement, and the barriers have no image lowering or band bending", "the k-mesh is shifted to leave out the zone's centre, so states at a band's very edge aren't sampled; a negative barrier means that the Fermi level lies in the band, and its size is rough", "VASP supplied the band edges' small steps from the k-mesh to the true extrema, and the spin–orbit shift", "the search could add or remove outer atoms, so the element that meets the contact needn't be the one that usually ends this face"], "electron_barrier_eV": 1.3, "hole_barrier_eV": 1.61, "hse06_band_gap_eV": 2.91, "interface_energy_J_per_m2": 2.07, "interface_energy_with_no_reservoir_J_per_m2": 2.81, "values_are": "means over the cells", "cells_without_a_result": 0, "barrier_standard_error_eV": 0.27, "barrier_standard_error_is": "from the 0.27 eV by which such a contact's cells usually scatter", "chemical_potentials_against_the_elements_eV": {"Si": -0.36, "C": -0.36, "Ni": -0.53, "Ga": -0.35}, "cells": [{"contact_face": "(0001)", "contact_strains_percent": [1.2, 1.2], "area_angstrom2": 57.4, "formula": "C56Ga28Ni24Si63", "electron_barrier_eV": 1.3, "hole_barrier_eV": 1.61, "interface_energy_J_per_m2": 2.07, "rough_electron_barrier_at_the_opposite_face_eV": 1.02, "k_mesh": [4, 4, 1], "largest_force_eV_per_angstrom": 0.058, "relaxation_settled": true, "thickest_mixed_layer_angstrom": 0.0, "contact_atoms": 52, "contact_atoms_over_3.6_angstrom_from_the_semiconductors": 28, "structure_from_the_learned_potential": {"lattice_angstrom": [[6.153, 5.329, 0.0], [-7.692, 2.664, 0.0], [3.843, 1.329, 34.254]], "species": ["Ga", "Ga", "Ga", "Ga", "Ni", "Ni", "Ni", "Ni", "Ga", "Ga", "Ga", "Ga", "Ni", "Ni", "Ni", "Ni", "Si", "Si", "Si", "Si", "Si", "Si", "Si", "C", "C", "C", "C", "C", "C", "C", "Si", "Si", "Si", "Si", "Si", "Si", "Si", "C", "C", "C", "C", "C", "C", "C", "Si", "Si", "Si", "Si", "Si", "Si", "Si", "C", "C", "C", "C", "C", "C", "C", "Si", "Si", "Si", "Si", "Si", "Si", "Si", "C", "C", "C", "C", "C", "C", "C", "Si", "Si", "Si", "Si", "Si", "Si", "Si", "C", "C", "C", "C", "C", "C", "C", "Si", "Si", "Si", "Si", "Si", "Si", "Si", "C", "C", "C", "C", "C", "C", "C", "Si", "Si", "Si", "Si", "Si", "Si", "Si", "C", "C", "C", "C", "C", "C", "C", "Si", "Si", "Si", "Si", "Si", "Si", "Si", "C", "C", "C", "C", "C", "C", "C", "Si", "Si", "Si", "Si", "Si", "Si", "Si", "Ni", "Ni", "Ni", "Ni", "Ga", "Ga", "Ga", "Ga", "Ni", "Ni", "Ni", "Ni", "Ga", "Ga", "Ga", "Ga", "Ga", "Ga", "Ga", "Ga", "Ni", "Ni", "Ni", "Ni", "Ga", "Ga", "Ga", "Ga", "Ni", "Ni", "Ni", "Ni", "Ga", "Ga", "Ga", "Ga"], "cartesian_positions_angstrom": [[-4.614, 2.668, -14.558], [-0.77, 1.361, -14.51], [-1.508, 5.319, -14.507], [2.289, 3.983, -14.505], [-2.27, 3.108, -13.444], [0.748, 5.751, -13.441], [1.527, 1.815, -13.438], [4.618, 4.445, -13.237], [2.992, 6.208, -12.923], [-3.788, 4.821, -12.92], [-0.736, 7.636, -12.919], [0.002, 3.559, -12.61], [-4.612, 2.669, -12.189], [-0.893, 1.293, -12.158], [-1.511, 5.467, -12.152], [2.415, 3.915, -12.155], [4.614, 4.443, -10.683], [-3.167, 1.834, -10.428], [-4.618, 4.333, -10.426], [0.094, 7.159, -10.426], [-1.543, 4.373, -10.289], [0.063, 1.811, -10.29], [1.479, 4.481, -10.29], [-1.525, 6.246, -9.92], [3.091, 3.529, -9.918], [-1.568, 0.889, -9.919], [1.53, 6.218, -9.68], [-6.152, 3.564, -9.678], [-3.071, 3.548, -9.678], [-0.0, 3.556, -9.656], [3.085, 3.552, -7.936], [-1.54, 6.227, -7.936], [-1.545, 0.884, -7.936], [1.532, 6.224, -7.825], [-3.078, 3.545, -7.824], [-6.145, 3.557, -7.824], [0.0, 3.555, -7.795], [6.139, 5.329, -7.284], [-3.07, 5.343, -7.285], [3.085, 5.319, -7.285], [1.56, 2.677, -7.242], [-0.02, 5.344, -7.242], [-1.539, 2.642, -7.242], [-4.615, 2.666, -7.209], [-4.614, 2.665, -5.329], [-3.073, 5.339, -5.364], [-1.538, 2.652, -5.343], [-0.01, 5.338, -5.343], [-0.008, -0.001, -5.363], [1.552, 2.671, -5.343], [3.084, 5.323, -5.364], [-6.16, 3.554, -4.724], [3.085, 3.554, -4.722], [-3.072, 3.559, -4.724], [-1.542, 6.223, -4.722], [-1.541, 0.881, -4.722], [0.001, 3.553, -4.726], [1.542, 6.212, -4.724], [-6.153, 3.553, -2.831], [3.077, 3.553, -2.831], [-3.077, 3.553, -2.831], [-1.538, 6.217, -2.831], [-1.538, 0.888, -2.831], [0.0, 3.553, -2.831], [1.538, 6.217, -2.831], [0.0, 1.776, -2.204], [1.538, 4.441, -2.204], [-4.615, 4.441, -2.204], [4.615, 4.441, -2.204], [-3.077, 1.776, -2.204], [-1.538, 4.441, -2.204], [0.0, 7.105, -2.204], [0.0, 1.776, -0.317], [1.538, 4.441, -0.317], [-4.615, 4.441, -0.317], [4.615, 4.441, -0.317], [-3.077, 1.776, -0.317], [-1.538, 4.441, -0.317], [0.0, 7.105, -0.317], [-4.615, 2.664, 0.307], [-3.077, 5.329, 0.307], [-1.538, 2.664, 0.307], [0.0, 5.329, 0.307], [0.0, 0.0, 0.307], [1.538, 2.664, 0.307], [3.077, 5.329, 0.307], [-4.615, 2.664, 2.2], [-3.077, 5.329, 2.2], [-1.538, 2.664, 2.2], [0.0, 5.329, 2.2], [0.0, 0.0, 2.2], [1.538, 2.664, 2.2], [3.077, 5.329, 2.2], [0.0, 1.776, 2.831], [1.538, 4.441, 2.831], [-4.615, 4.441, 2.831], [4.615, 4.441, 2.831], [-3.077, 1.776, 2.831], [-1.538, 4.441, 2.831], [0.0, 7.105, 2.831], [-0.005, 1.773, 4.725], [1.538, 4.439, 4.713], [-4.63, 4.445, 4.714], [4.619, 4.435, 4.726], [-3.075, 1.759, 4.714], [-1.526, 4.448, 4.714], [0.001, 7.108, 4.725], [-6.169, 3.554, 5.371], [3.069, 3.561, 5.354], [-3.077, 3.55, 5.27], [-1.527, 6.226, 5.37], [-1.534, 0.87, 5.371], [0.012, 3.552, 5.354], [1.533, 6.204, 5.354], [-3.077, 3.549, 7.111], [1.524, 6.204, 7.25], [3.072, 3.567, 7.25], [0.016, 3.543, 7.251], [-6.167, 3.552, 7.278], [-1.53, 6.223, 7.278], [-1.535, 0.872, 7.279], [-3.072, 5.309, 7.754], [-4.603, 2.675, 7.756], [-1.555, 2.665, 7.757], [1.555, 2.653, 7.921], [-0.014, 5.315, 7.921], [3.072, 5.344, 7.922], [-0.001, -0.004, 8.002], [-3.283, 5.045, 9.586], [-1.68, 2.982, 9.589], [-4.266, 2.633, 9.589], [2.049, 2.611, 9.797], [-0.299, 4.909, 9.797], [2.863, 5.797, 9.798], [-7.689, 2.662, 10.01], [1.539, 4.438, 11.094], [-1.532, 1.443, 11.113], [-2.022, 5.942, 11.113], [-5.672, 3.266, 11.118], [3.854, 4.727, 11.988], [0.131, 6.299, 11.991], [0.633, 2.288, 11.993], [-3.076, 3.551, 12.021], [-3.787, 1.312, 12.543], [-0.78, 4.055, 12.538], [3.031, 2.622, 12.546], [0.001, -0.002, 12.576], [-2.284, 5.771, 13.578], [-1.55, 1.746, 13.579], [-5.397, 3.126, 13.585], [1.541, 4.439, 13.581], [-0.772, 3.979, 14.935], [-4.601, 5.329, 14.948], [-3.855, 1.341, 14.947], [-7.688, 2.66, 14.968], [-1.538, 1.776, 15.987], [-5.38, 3.106, 16.0], [1.54, 4.44, 15.98], [-2.309, 5.769, 15.988], [-3.079, 3.55, 16.681], [0.774, 2.215, 16.676], [0.0, 6.218, 16.676], [3.847, 4.885, 16.667], [-0.767, 3.995, 17.335], [-4.617, 5.323, 17.358], [-3.849, 1.336, 17.358], [-7.683, 2.663, 17.367], [-1.534, 1.766, 18.398], [-5.383, 3.105, 18.448], [1.543, 4.447, 18.395], [-2.317, 5.773, 18.399]]}, "structure_relaxed_in_r2scan": {"lattice_angstrom": [[6.153, 5.329, 0.0], [-7.692, 2.664, 0.0], [3.862, 1.313, 34.384]], "species": ["Ga", "Ga", "Ga", "Ga", "Ni", "Ni", "Ni", "Ni", "Ga", "Ga", "Ga", "Ga", "Ni", "Ni", "Ni", "Ni", "Si", "Si", "Si", "Si", "Si", "Si", "Si", "C", "C", "C", "C", "C", "C", "C", "Si", "Si", "Si", "Si", "Si", "Si", "Si", "C", "C", "C", "C", "C", "C", "C", "Si", "Si", "Si", "Si", "Si", "Si", "Si", "C", "C", "C", "C", "C", "C", "C", "Si", "Si", "Si", "Si", "Si", "Si", "Si", "C", "C", "C", "C", "C", "C", "C", "Si", "Si", "Si", "Si", "Si", "Si", "Si", "C", "C", "C", "C", "C", "C", "C", "Si", "Si", "Si", "Si", "Si", "Si", "Si", "C", "C", "C", "C", "C", "C", "C", "Si", "Si", "Si", "Si", "Si", "Si", "Si", "C", "C", "C", "C", "C", "C", "C", "Si", "Si", "Si", "Si", "Si", "Si", "Si", "C", "C", "C", "C", "C", "C", "C", "Si", "Si", "Si", "Si", "Si", "Si", "Si", "Ni", "Ni", "Ni", "Ni", "Ga", "Ga", "Ga", "Ga", "Ni", "Ni", "Ni", "Ni", "Ga", "Ga", "Ga", "Ga", "Ga", "Ga", "Ga", "Ga", "Ni", "Ni", "Ni", "Ni", "Ga", "Ga", "Ga", "Ga", "Ni", "Ni", "Ni", "Ni", "Ga", "Ga", "Ga", "Ga"], "cartesian_positions_angstrom": [[-4.611, 2.679, -14.606], [-0.779, 1.354, -14.647], [-1.524, 5.337, -14.625], [2.302, 3.991, -14.634], [-2.279, 3.137, -13.538], [0.778, 5.748, -13.532], [1.528, 1.803, -13.559], [4.616, 4.454, -13.222], [3.038, 6.262, -12.921], [-3.846, 4.84, -12.921], [-0.72, 7.59, -12.936], [-0.001, 3.559, -12.66], [-4.616, 2.67, -12.198], [-0.776, 1.327, -12.33], [-1.548, 5.373, -12.294], [2.332, 4.0, -12.305], [4.614, 4.448, -10.618], [-3.165, 1.822, -10.411], [-4.609, 4.333, -10.414], [0.095, 7.168, -10.416], [-1.536, 4.4, -10.326], [0.021, 1.795, -10.333], [1.498, 4.458, -10.328], [-1.516, 6.258, -9.878], [3.1, 3.516, -9.874], [-1.585, 0.881, -9.849], [1.53, 6.2, -9.69], [-6.168, 3.573, -9.692], [-3.057, 3.551, -9.688], [-0.003, 3.55, -9.683], [3.086, 3.547, -7.918], [-1.537, 6.23, -7.919], [-1.551, 0.878, -7.909], [1.529, 6.212, -7.833], [-3.068, 3.545, -7.833], [-6.154, 3.563, -7.836], [-0.001, 3.55, -7.82], [6.142, 5.329, -7.264], [-3.069, 5.338, -7.268], [3.078, 5.316, -7.26], [1.554, 2.676, -7.236], [-0.019, 5.335, -7.236], [-1.536, 2.643, -7.232], [-4.616, 2.664, -7.221], [-4.616, 2.664, -5.339], [-3.074, 5.335, -5.359], [-1.538, 2.653, -5.343], [-0.01, 5.333, -5.345], [-0.007, -0.002, -5.358], [1.548, 2.67, -5.345], [3.08, 5.322, -5.356], [-6.158, 3.553, -4.721], [3.082, 3.552, -4.718], [-3.074, 3.556, -4.722], [-1.542, 6.22, -4.718], [-1.54, 0.882, -4.718], [0.0, 3.552, -4.721], [1.539, 6.213, -4.721], [-6.153, 3.553, -2.831], [3.077, 3.553, -2.831], [-3.077, 3.553, -2.831], [-1.538, 6.217, -2.831], [-1.538, 0.888, -2.831], [0.0, 3.553, -2.831], [1.538, 6.217, -2.831], [0.0, 1.776, -2.204], [1.538, 4.441, -2.204], [-4.615, 4.441, -2.204], [4.615, 4.441, -2.204], [-3.077, 1.776, -2.204], [-1.538, 4.441, -2.204], [0.0, 7.105, -2.204], [0.0, 1.776, -0.317], [1.538, 4.441, -0.317], [-4.615, 4.441, -0.317], [4.615, 4.441, -0.317], [-3.077, 1.776, -0.317], [-1.538, 4.441, -0.317], [0.0, 7.105, -0.317], [-4.615, 2.664, 0.307], [-3.077, 5.329, 0.307], [-1.538, 2.664, 0.307], [0.0, 5.329, 0.307], [0.0, 0.0, 0.307], [1.538, 2.664, 0.307], [3.077, 5.329, 0.307], [-4.615, 2.664, 2.2], [-3.077, 5.329, 2.2], [-1.538, 2.664, 2.2], [0.0, 5.329, 2.2], [0.0, 0.0, 2.2], [1.538, 2.664, 2.2], [3.077, 5.329, 2.2], [0.0, 1.776, 2.831], [1.538, 4.441, 2.831], [-4.615, 4.441, 2.831], [4.615, 4.441, 2.831], [-3.077, 1.776, 2.831], [-1.538, 4.441, 2.831], [0.0, 7.105, 2.831], [-0.006, 1.773, 4.726], [1.537, 4.441, 4.712], [-4.631, 4.448, 4.715], [4.618, 4.438, 4.726], [-3.077, 1.762, 4.715], [-1.528, 4.45, 4.715], [-0.002, 7.111, 4.726], [-6.17, 3.557, 5.365], [3.068, 3.564, 5.35], [-3.079, 3.553, 5.27], [-1.529, 6.228, 5.367], [-1.537, 0.874, 5.367], [0.01, 3.553, 5.348], [1.531, 6.206, 5.349], [-3.081, 3.554, 7.109], [1.525, 6.206, 7.244], [3.069, 3.569, 7.245], [0.011, 3.548, 7.242], [-6.17, 3.558, 7.273], [-1.53, 6.224, 7.276], [-1.541, 0.876, 7.277], [-3.075, 5.311, 7.753], [-4.606, 2.679, 7.749], [-1.563, 2.67, 7.752], [1.549, 2.66, 7.912], [-0.014, 5.316, 7.917], [3.069, 5.347, 7.92], [-0.004, -0.0, 7.993], [-3.296, 5.085, 9.587], [-1.666, 2.969, 9.584], [-4.305, 2.617, 9.58], [2.049, 2.623, 9.787], [-0.292, 4.891, 9.79], [2.849, 5.809, 9.798], [-7.691, 2.665, 9.981], [1.538, 4.442, 11.098], [-1.526, 1.41, 11.099], [-1.994, 5.956, 11.099], [-5.726, 3.286, 11.083], [3.857, 4.691, 11.976], [0.175, 6.316, 11.943], [0.618, 2.316, 11.972], [-3.059, 3.535, 12.041], [-3.737, 1.26, 12.591], [-0.766, 4.095, 12.586], [3.006, 2.596, 12.576], [0.004, 0.0, 12.587], [-2.268, 5.778, 13.589], [-1.535, 1.75, 13.59], [-5.38, 3.108, 13.576], [1.552, 4.434, 13.597], [-0.757, 3.985, 14.974], [-4.593, 5.319, 14.963], [-3.832, 1.327, 14.974], [-7.678, 2.662, 14.981], [-1.515, 1.784, 16.019], [-5.368, 3.082, 16.001], [1.543, 4.435, 16.013], [-2.314, 5.763, 16.009], [-3.066, 3.544, 16.702], [0.796, 2.211, 16.691], [0.007, 6.203, 16.699], [3.859, 4.889, 16.708], [-0.75, 3.983, 17.39], [-4.6, 5.32, 17.363], [-3.84, 1.335, 17.378], [-7.662, 2.664, 17.373], [-1.526, 1.77, 18.438], [-5.367, 3.098, 18.474], [1.552, 4.44, 18.431], [-2.294, 5.76, 18.422]]}}], "notes_on_the_results": {"notes": ["the search could add or remove atoms at the chemical potentials given, as if from a reservoir, and the interface energy includes what that gained; had the two crystals been their only source, with pure elements left over, the same cells would give 2.81 J/m², or less if those elements reacted in turn"]}, "run_times": ["structure search with the learned potential PET-MAD (171 atoms): 860 s on 16 vCPUs (AMD EPYC).", "r²SCAN relaxation in our DFT code (171 atoms): 567 s on 16 vCPUs (Intel Xeon).", "r²SCAN single point in our DFT code (171 atoms): 1,299 s on 16 vCPUs (Intel Xeon)."]}